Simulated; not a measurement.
{"formula": "FeIn2Te3Se", "space_group": "P1", "property": "relaxed structure and formation energy", "method": {"name": "r²SCAN+rVV10", "program": "dft"}, "notes": ["A learned potential took the relaxation's first steps, and DFT finished it. No distortion of lower symmetry was looked for, except any that an order of spins or orbitals brings, so the crystal may be unstable against one.", "The values with spin–orbit coupling rest on a further run, with no atom moved and the spins started along c. All the others leave it out.", "The hull is built from a list of measured and predicted phases of these elements, in the same method. Most of those were relaxed by a learned potential and then loosely by DFT, which in a few left the potential's cell as it was.", "In our tests the cohesive energies of 22 transition metals missed by 0.4 eV per atom on average, and a compound carries its elements' errors in proportion.", "A label such as In1 counts that element's sites, in the structure's order.", "Our list of phases has no other structure of this formula, so none was compared.", "Its gap is called direct or indirect in the zone of the magnetic cell, which is twice as large as the crystal's primitive cell and folds its bands.", "Without a U, the gap in r²SCAN+rVV10 of a compound with moments on an open d shell can be several times too narrow.", "r²SCAN+rVV10 can choose the wrong magnetic order, or give one to a crystal that really has none."], "values": {"formation_energy_eV_per_atom": -0.358, "energy_above_hull_meV_per_atom": 51, "cohesive_energy_eV_per_atom": 3.28, "band_gap_eV": 0.51, "gap_is_direct": false, "least_direct_gap_eV": 0.77, "density_g_per_cm3": 5.57, "volume_Å3_per_atom": 31.82, "magnetic_order": "antiferromagnetic", "kind_of_order_is_decided_in_this_method": true, "net_moment_μB_per_formula_unit": 0.0, "formation_energy_with_spin_orbit_eV_per_atom": -0.354, "band_gap_with_spin_orbit_eV": 0.49, "dimensions_of_bonding": 3, "is_polar": true, "nearest_neighbours_Å": {"Fe–Se": 2.45, "Fe–Te": 2.63, "In–Se": 2.63}, "neighbours": {"Fe": "1 Se at 2.45 Å and 3 Te (1 at 2.63, 1 at 2.64 and 1 at 2.65 Å) [FeSeTe₃ tetrahedron, angles 102 to 114°]", "In1 and In2": "1 Se at 2.63 to 2.64 Å and 3 Te at 2.79 to 2.81 Å [InSeTe₃ tetrahedron, angles 102 to 119°]", "Te1, Te2 and Te3": "1 Fe at 2.63 to 2.65 Å and 2 In at 2.79 to 2.81 Å", "Se": "1 Fe at 2.45 Å and 2 In at 2.63 and 2.64 Å"}, "lowest_mixture_of_other_formulas": [{"formula": "In2Te3", "space_group": "Cc", "share_of_atoms": 0.714, "formation_energy_eV_per_atom": -0.42, "structure_is_from": "our own calculations"}, {"formula": "FeSe", "space_group": "P4/nmm", "share_of_atoms": 0.286, "formation_energy_eV_per_atom": -0.382, "structure_is_from": "the Materials Project"}], "energy_above_that_mixture_meV_per_atom": 51}, "structure": {"cell": {"a": 6.067, "b": 6.12, "c": 7.366, "alpha": 65.58, "beta": 65.7, "gamma": 89.4}, "sites": [["Fe", "1a", 0, 0, 0], ["In", "1a", 0.5169, 0.4737, 0.0131], ["In", "1a", 0.7634, 0.2353, 0.5243], ["Te", "1a", 0.1381, 0.0617, 0.2735], ["Te", "1a", 0.3569, 0.8518, 0.7466], ["Te", "1a", 0.6141, 0.6401, 0.2778], ["Se", "1a", 0.9127, 0.3695, 0.7579]], "relaxed_in": "r²SCAN+rVV10", "before_relaxation": {"source": "a calculated one from the Open Quantum Materials Database", "space_group": "P1", "cell": {"a": 6.153, "b": 6.175, "c": 7.44, "alpha": 65.73, "beta": 65.67, "gamma": 89.14}, "sites": [["Fe", "1a", 0, 0, 0], ["In", "1a", 0.5169, 0.4815, 0.0036], ["In", "1a", 0.7618, 0.2426, 0.5153], ["Te", "1a", 0.1396, 0.0637, 0.2662], ["Te", "1a", 0.3498, 0.8633, 0.7416], ["Te", "1a", 0.6151, 0.6551, 0.2687], ["Se", "1a", 0.9123, 0.3599, 0.7594]]}}, "notes_on_the_results": {"notes": ["Through its 3 Te and 1 Se, Fe shares corners with 8 In. Through its 3 Te and 1 Se, each In shares corners with 4 Fe and 4 In (In–Se/Te–In 101 to 104°).", "The formation energy is relative to ferromagnetic bcc Fe, fcc In, trigonal Te and trigonal Se."], "on_the_method": {"known_error": "On compounds with a large volume per atom in our tests, it missed measured formation enthalpies by 0.06 eV per atom and volumes by 1.7% on average. Its competing phases and elements may have used any of our builds. Put on one zero, their energies agreed within 0.13 meV per atom in nine of ten, but about one magnetic run in fifty ended in another state."}}, "run_times": {"relaxation_and_ground_state": ["The learned potential PET-OMat, first guess at the structure, which DFT may not use (7 atoms): 10 s on 4 vCPUs (AMD EPYC).", "r²SCAN+rVV10 single point, 2 runs (7 atoms): 15 s (100 k-points, light settings) and 39 s (45 k-points, spin-polarised) on 4 vCPUs (AMD EPYC).", "r²SCAN+rVV10 single point, 17 runs (spin-polarised): from 7 s (7 atoms, 100 k-points, light settings) to 27 s (14 atoms, 90 k-points) on 16 vCPUs (AMD EPYC), summing to 4.3 min.", "r²SCAN+rVV10 relaxation (7 atoms, 96 k-points, spin-polarised, 7 steps): 40 s on 16 vCPUs (AMD EPYC).", "r²SCAN+rVV10 single point with band energies, 3 runs (14 atoms, spin-polarised): from 20 s (32 k-points, bands at 13 k-points) to 1.8 min (90 k-points, bands at 178 k-points) on 16 vCPUs (AMD EPYC), summing to 2.9 min.", "r²SCAN+rVV10+SOC single point with band energies (14 atoms, 32 k-points, bands at 13 k-points): 49 s on 16 vCPUs (AMD EPYC).", "Together these used 2.4 vCPU-hours."]}}